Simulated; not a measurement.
{"formula": "Sr5Mo2N7", "space_group": "P-1", "property": "point defect", "of": {"defect": "Si on N's site", "site": ["N", "2i", 0.0318, 0.5518, 0.8234]}, "method": {"name": "r²SCAN supercell at one k-point, searched from several starting structures in PBEsol, corrected for its size, and set against HSE06's band edges", "program": "VASP 6.6.1, with our DFT code for the band edges and the permittivity, our DFT code for the search for higher spins, and pydefect 0.10.1 for the correction", "known_error": "Twenty-four acceptors' levels were 0.26 eV from measured ones on average, and mostly too deep; formation energies were 0.5 eV off for Schottky and Frenkel pairs, nearly all in halides, and a like calculation of neutral oxygen vacancies was 0.8 eV off."}, "notes": ["The remaining notes are on the crystal's structure and ground state.", "The gap in r²SCAN is typically 20 to 30% too narrow, by our tests."], "caution": "Some of these results are doubtful; see the notes after them.", "structure": {"cell": {"a": 6.453, "b": 9.26, "c": 9.316, "alpha": 64.71, "beta": 83.38, "gamma": 89.38}, "sites": [["Sr", "2i", 0.0959, 0.2087, 0.4241], ["Sr", "2i", 0.2057, 0.4158, 0.6483], ["Sr", "2i", 0.237, 0.0115, 0.0595], ["Sr", "2i", 0.3473, 0.5904, 0.1746], ["Sr", "2i", 0.3972, 0.845, 0.7383], ["Mo", "2i", 0.0783, 0.3563, 0.0252], ["Mo", "2i", 0.3802, 0.785, 0.4134], ["N", "2i", 0.0318, 0.5518, 0.8234], ["N", "2i", 0.0892, 0.8082, 0.9645], ["N", "2i", 0.15, 0.6729, 0.3989], ["N", "2i", 0.2694, 0.9491, 0.4584], ["N", "2i", 0.3476, 0.2991, 0.0514], ["N", "2i", 0.451, 0.1359, 0.783], ["N", "2i", 0.4672, 0.3465, 0.4223]], "relaxed_in": "r²SCAN", "starting_structure": "a measured one from the Crystallography Open Database"}, "values": {"host_band_gap_eV": 2.09, "stable_charges": null, "transition_levels": [{"charges": "+1/0", "above_valence_band_eV": null, "below_conduction_band_eV": null}, {"charges": "0/-1", "above_valence_band_eV": 0.85, "below_conduction_band_eV": 1.24}], "formation_energy_with_fermi_level_at_valence_band_top_eV": {"+1": null, "0": 2.9, "-1": 3.74}, "formation_energy_with_fermi_level_in_mid_gap_eV": 2.7, "growth_for_these_energies": {"favours_the_defect": "most", "chemical_potentials_from_elements_at_0_K_eV": {"Si": -1.45, "N": -1.68}, "in_equilibrium_with": ["elemental Mo", "solid Sr₃MoN₄ from the Materials Project", "solid SrSiN₂ from the Materials Project"]}, "unpaired_electrons": {"+1": null, "0": 1, "-1": 0}, "capture_of_a_carrier": {"charge_before": 0, "captures": "electron", "zero_phonon_line_eV": 1.24, "relaxation_energy_eV": 0.39, "mean_phonon_energy_meV": 65, "huang_rhys_factor": null, "classical_barrier_to_nonradiative_capture_eV": null, "emission_peak_if_radiative_eV": 0.85, "emission_width_at_300_K_eV": 0.41}}, "ground_state": {"method": "r²SCAN", "program": "our DFT code", "energy_above_hull_meV_per_atom": 0, "magnetic_order": "none"}, "notes_on_the_results": {"notes": ["Charges from +1 to −1 were calculated, in a supercell of 56 atoms whose images lie 9.9 Å apart. There, at one mean-value k-point, away from Γ, VASP relaxed ten defect structures with PBEsol, and then, with r²SCAN, the best at each charge that the defect held. A relaxation stops, often at its first step in the second functional, once it is predicted to gain under 4 meV more in the first or 8 meV in the second, and that gain is counted. One that runs out of steps may have up to 50 meV left. The size correction (after Kumagai and Oba) uses a static permittivity of 12.0 to 18.0 by axis. Of three sites it is on the one that is lowest at a charge of −1, by 0.78 and 0.92 eV in PBEsol. Its other charges were started only there, and on another site its levels may differ. Of the seven sites that N has, only three were calculated.", "Aligned by the mean electrostatic potential, HSE06's valence-band top lies 0.43 eV below r²SCAN's, and its conduction-band bottom 0.24 eV above r²SCAN's, whose gap is 1.42 eV with the supercell's settings. Unless it is said below, a deep level stays put while those edges move, so its depth changes by that edge's shift.", "At a charge of −1, it has 2 Mo at 2.36 to 2.40 Å and 1 Sr at 2.81 Å, where N had 2 Mo at 2.00 to 2.03 Å and 1 Sr at 2.61 Å, and lies 0.4 Å off the site. At a charge of 0, with one unpaired electron and 74% of the atoms' spin on two Mo, it has 2 Mo at 2.34 to 2.37 Å and 1 Sr at 2.85 Å, where N had 2 Mo at 2.00 to 2.03 Å and 1 Sr at 2.61 Å, and lies 0.4 Å off the site. At a charge of +1, it has 2 Mo at 2.35 to 2.39 Å and 1 Sr at 2.86 Å, where N had 2 Mo at 2.00 to 2.03 Å and 1 Sr at 2.61 Å, and lies 0.4 Å off the site.", "Where a closed shell's last filled and first empty orbitals lay close in energy and were at least partly localised, our DFT code relaxed it in r²SCAN both without spin and as a triplet. For the charge of +1, where they lay 0.07 eV apart, the triplet puts a hole into the valence band, and so isn't counted as a state of the defect; its total energy is 0.16 eV lower than the closed shell's. With the true, wider gap the defect might hold such a triplet, so the spin at +1 is unsure in r²SCAN. No state with opposed spins and no net moment was sought.", "At a charge of 0 the defect can capture an electron from the conduction-band bottom, which frees 1.24 eV. The atoms then move, by 1.4 amu^½ Å in mass-weighted distance, and give 0.39 eV to phonons, so the emission peaks at 0.85 eV. Of that relaxation, 0.21 eV is the correction for the cell's size, mostly for the ions' polarisation beyond it. The motion and its forces are only those within the cell. By the forces that set off that motion, the phonons' mean energy is 65 meV. That makes the band 0.37 eV wide at half its height in the cold, and 0.41 eV at 300 K. The classical barrier to capture and the Huang–Rhys factor are too sensitive to the small forces that were left on the initial structure to be given. Any error in HSE06's gap passes into these energies. Stiff modes rule the phonons' mean energy, so a Huang–Rhys factor made from it would be a lower bound. In our tests in GaN, this method's emission peaks were 0.15 to 0.9 eV too low.", "This method gives each carrier all of its band edge's move from r²SCAN to HSE06, or none of it, though a carrier may really take a part. Carriers that several atoms near the defect share are given none, which may leave the calculated state too low at a charge of +1 and 0. So the energy at a charge of +1 turns on that, and isn't settled. That leaves the list of stable charges and the level (+1/0) unsettled.", "These numbers aren't settled, and are only for information. The charges that came out stable are +1, 0 and −1. With the Fermi level at the valence-band top, the formation energy came out at 2.77 eV at a charge of +1. Counted from the valence-band top, the runs put the level (+1/0) at 0.12 eV.", "N₂ is taken as no richer than at 1000 K and 1 bar, and all else is at 0 K. The supercell's shape and volume were held, and the strain around this Si reaches its images, so the formation energies may be too high or too low.", "By this method, the last hole at a charge of +1 is bound hardly more deeply, if at all, than one that traps itself in the perfect crystal, which gains 0.34 eV with its self-interaction avoided. So it may belong or pass to the host, and that charge may not be stable. Only the nearest neighbours are listed, so longer bonds may be left out."]}, "run_times": {"this_property": ["Our DFT code, r²SCAN single point (28 atoms, 24 k-points): 8 s on 16 vCPUs (AMD EPYC).", "Our DFT code, HSE06 single point with band energies (28 atoms, 36 k-points, bands at 2 k-points): 4.9 min on 32 vCPUs (AMD EPYC).", "Our DFT code, r²SCAN single point with band energies (28 atoms, 48 k-points, bands at 4 k-points): 15 s on 16 vCPUs (AMD EPYC).", "Our DFT code, r²SCAN DFPT Γ-point phonons, permittivity and Born charges with their ground state (28 atoms, 48 k-points, further k-points of its own for the field's response): 3.7 min on 16 vCPUs (AMD EPYC).", "pydefect, finite-size charge corrections, 24 runs: 2 to 3 s each on 4 vCPUs (AMD EPYC), summing to 51 s.", "Our DFT code, r²SCAN relaxation of a supercell's atoms, to compare its spins, 2 runs (56 atoms, 1 k-point): 30 s (1 step) and 3.4 min (spin-polarised, 4 steps) on 4 vCPUs (Intel Xeon).", "Its runs, timed or not, include those on the perfect crystal, and any on an element, but not those behind its hull of competing phases."]}}